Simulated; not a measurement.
{"formula": "V2W2Mo5", "space_group": "P-1", "property": "orbital make-up of the electronic states", "method": {"name": "r²SCAN, with Löwdin's projections of the states", "program": "our DFT code", "known_error": "In our tests on 61 crystals, our DFT code and VASP agreed within 0.05 eV on a centre and 1 point on a share nine times in ten, but another choice of orbitals often changes a share by 10 to 60% of itself, and typically moves a centre by 0.1 eV, or by 0.3 for an early metal's d and 0.7 for a metal's p."}, "notes": ["Our DFT code projects the states on free atoms' orbitals, made orthogonal by Löwdin's method, and our own script averages over energy, so counts and shares are approximate.", "A shell's centre is the mean energy of the middle 80% of its filled states, over all its element's atoms, and its marks are the means around their 10% and 90% points. Its count includes its share of the bonds, so a formally empty shell has one too.", "Energies are from the Fermi level, and states are counted down to −17 eV. A shell may have gaps between its marks, so its centre is a mean and needn't be a level. Weight in a distant band can pull a mark far out, and the centre too.", "Densities of states are of both spins, and are converged to about 5%, except beside narrow peaks and in dips. Those at the Fermi level are averaged over about 0.1 eV, so beside a steep edge they take in its tail.", "The rest of the states lies in shells that aren't named, such as most elements' outer s, or in no orbital, as between the atoms. Most metals' empty p shells aren't projected on, so their neighbours' counts and shares take in part of that weight.", "These states are calculated without spin–orbit coupling, which would split W 5d."], "values": {"filled_shells": {"V 3d": {"electrons_per_atom": 3.9, "centre_eV": -1.65, "lower_mark_eV": -3.6, "upper_mark_eV": -0.5}, "W 5d": {"electrons_per_atom": 4.9, "centre_eV": -2.9, "lower_mark_eV": -4.8, "upper_mark_eV": -1.0}, "Mo 4d": {"electrons_per_atom": 5.2, "centre_eV": -2.73, "lower_mark_eV": -4.6, "upper_mark_eV": -1.0}}, "states_at_the_fermi_level_per_eV_per_atom": 0.47, "mean_states_per_eV_per_atom_in_ranges_from_the_fermi_level": {"−1.5 to 0 eV": 0.95, "−0.3 to 0 eV": 0.5, "0 to 0.3 eV": 0.47, "0 to 1.5 eV": 0.73}, "shares_at_the_fermi_level_percent": {"Mo 4d": 42, "V 3d": 26, "W 5d": 15, "the rest": 17}, "states_at_the_fermi_level_per_eV_per_atom_of_its_element": {"V 3d": 0.56, "W 5d": 0.31, "Mo 4d": 0.36}}, "structure": {"cell": {"a": 2.716, "b": 6.764, "c": 7.637, "alpha": 100.83, "beta": 90.18, "gamma": 97.67}, "sites": [["V", "2i", 0.3274, 0.9997, 0.6645], ["W", "2i", 0.2239, 0.6691, 0.1132], ["Mo", "1a", 0, 0, 0], ["Mo", "2i", 0.1098, 0.3265, 0.5541], ["Mo", "2i", 0.4439, 0.3308, 0.2241]], "relaxed_in": "r²SCAN", "starting_structure": "a calculated one from the Alexandria database"}, "ground_state": {"method": "r²SCAN", "program": "our DFT code", "energy_above_hull_meV_per_atom": 30, "magnetic_order": "none"}, "notes_on_the_results": {"notes": ["Within 1.5 eV of the Fermi level the density of states, per eV and atom and averaged over about 0.1 eV, is highest (1.39) at −1.40 eV. Within 1.5 eV of the Fermi level it is lowest (0.47) at +0.35 eV."]}, "run_times": {"this_property": ["Our DFT code, r²SCAN single point with density of states (9 atoms, 390 k-points, 2,160-point k-mesh for the density of states): 54 s on 16 vCPUs (AMD EPYC)."]}}